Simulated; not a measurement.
{"formula": "Y7RhBr12", "space_group": "R-3", "property": "band gap under pressure", "method": {"name": "r²SCAN+rVV10, from cells of slightly less and more volume with the shape and atoms relaxed, at 0 K", "program": "dft", "known_error": "In our tests of r²SCAN on nine mostly stiff crystals without moments, the gap's dE/d ln V was on average 1.0 eV from the measured one and its dE/dP 7 meV per GPa, though a soft crystal's error per GPa can be many times that."}, "caution": "Some of these results are doubtful; see the notes after them.", "structure": {"cell": {"a": 14.562, "c": 10.051}, "sites": [["Y", "3a", 0, 0, 0], ["Y", "18f", 0.0452, 0.1672, 0.3504], ["Rh", "3b", 0, 0, 0.5], ["Br", "18f", 0.018, 0.5874, 0.1599], ["Br", "18f", 0.0494, 0.1797, 0.8438]], "relaxed_in": "r²SCAN+rVV10", "starting_structure": "a guess, made by putting other elements into another crystal's structure, and relaxing or resizing it with learned potentials"}, "values": {"gap_slope_with_pressure_meV_per_GPa": null, "gap_slope_with_log_volume_eV": null, "least_direct_gap_slope_with_log_volume_eV": null, "hydrostatic_bulk_modulus_GPa": 17.9}, "ground_state": {"method": "r²SCAN+rVV10", "program": "dft", "energy_above_hull_meV_per_atom": 7, "band_gap_eV": 0.17, "magnetic_order": "none"}, "notes_on_the_results": {"notes": ["With 1% less and more volume (steps of 0.01 in ln V), and the shape and atoms relaxed, the pressure changes by +0.19 and −0.17 GPa, which is a bulk modulus of 17.9 GPa. Each 1% of volume changes a by 0.16% and c by 0.69%.", "The r²SCAN+rVV10 gap changes by −15 meV when squeezed and by +24 meV when stretched. Those make no single slope. The squeezed side alone gives a dE/d ln V of 1.55 eV and the stretched side 2.35, and neither counts as a result.", "The least direct gap changes by −20 meV when squeezed and by +27 meV when stretched. Those make no single slope. The squeezed side alone gives a dE/d ln V of 2.05 eV and the stretched side 2.72, and neither counts as a result.", "The remaining notes are on the crystal's structure and ground state.", "In r²SCAN+rVV10, a gap as narrow as this crystal's is often half the real one, or less."]}, "run_times": {"this_property": ["r²SCAN+rVV10 relaxation in a fixed cell, 5 runs (20 atoms, 4×4×4 k-mesh): from 11 s (1 step) to 33 s (5 steps) on 16 vCPUs, summing to 85 s.", "r²SCAN+rVV10 single point with band energies, 3 runs (20 atoms, 54 k-points, bands at 44 k-points): 10 to 23 s each on 16 vCPUs, summing to 49 s.", "Together these used 36 vCPU-minutes."]}}